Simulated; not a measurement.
{"formula": "Ra2HfSe4", "space_group": "I4/mmm", "property": "relaxed structure and formation energy", "method": {"name": "r²SCAN+rVV10", "program": "dft", "known_error": "On compounds with a large volume per atom in our tests, it missed measured formation enthalpies by 0.06 eV per atom and volumes by 1.7% on average."}, "notes": ["A learned potential took the relaxation's first steps, and DFT finished it. No distortion of lower symmetry was looked for, except any that an order of spins or orbitals brings, so the crystal may be unstable against one.", "The values with spin–orbit coupling rest on a further run, with no atom moved. All the others leave it out.", "The hull is built from a list of measured and predicted phases of these elements, in the same method. Most of those were relaxed by a learned potential and then loosely by DFT, which in a few left the potential's cell as it was.", "In our tests the cohesive energies of 22 transition metals missed by 0.4 eV per atom on average, and a compound carries its elements' errors in proportion.", "A label such as Se1 counts that element's sites, in the structure's order.", "The formation energy is relative to bcc Ra, hcp Hf and trigonal Se.", "Our list of phases has no other structure of this formula, so none was compared.", "Nearly all the compounds of Ra from which the hull is built are copies of like elements' compounds, so a missing competing phase is likelier than usual.", "Radium has no stable isotope, so this crystal is radioactive.", "With spin–orbit coupling a gap in r²SCAN+rVV10 is usually too narrow, so it needn't be nearer the real one than the gap without."], "caution": "Some of these results are doubtful; see the notes after them.", "values": {"formation_energy_eV_per_atom": -2.01, "energy_above_hull_meV_per_atom": 0, "cohesive_energy_eV_per_atom": 4.99, "band_gap_eV": 0.94, "gap_is_direct": false, "least_direct_gap_eV": 1.02, "density_g_per_cm3": 7.03, "volume_Å3_per_atom": 31.95, "magnetic_order": "none", "formation_energy_with_spin_orbit_eV_per_atom": -2.007, "band_gap_with_spin_orbit_eV": 0.83, "least_direct_gap_with_spin_orbit_eV": 0.83, "dimensions_of_bonding": 3, "is_polar": false, "nearest_neighbours_Å": {"Hf–Se": 2.58, "Ra–Se": 3.29}, "neighbours": {"Ra": "9 Se (1 at 3.29, 4 at 3.51 and 4 at 3.67 Å)", "Hf": "6 Se (4 at 2.58 and 2 at 2.70 Å) [HfSe₆ octahedron]", "Se1": "2 Hf at 2.58 Å (180° apart) and 4 Ra at 3.51 Å", "Se2": "1 Hf at 2.70 Å and 5 Ra (1 at 3.29 and 4 at 3.67 Å)"}, "lowest_mixture_of_other_formulas": [{"formula": "Ra3Hf2Se7", "space_group": "I4/mmm", "share_of_atoms": 0.857, "formation_energy_eV_per_atom": -1.956, "structure_is_by_analogy": true}, {"formula": "RaSe", "space_group": "Fm-3m", "share_of_atoms": 0.143, "formation_energy_eV_per_atom": -2.251, "structure_is_by_analogy": true}], "energy_above_that_mixture_meV_per_atom": -12}, "structure": {"cell": {"a": 5.169, "c": 16.74}, "sites": [["Ra", "4e", 0, 0, 0.3579], ["Hf", "2a", 0, 0, 0], ["Se", "4c", 0, 0.5, 0], ["Se", "4e", 0, 0, 0.1612]], "relaxed_in": "r²SCAN+rVV10", "before_relaxation": {"source": "a guess, made by putting other elements into another crystal's structure, with its cell estimated from like compounds, by learned potentials and a fit to DFT's volumes", "space_group": "I4/mmm", "cell": {"a": 5.257, "c": 16.768}, "sites": [["Ra", "4e", 0, 0, 0.3595], ["Hf", "2a", 0, 0, 0], ["Se", "4c", 0, 0.5, 0], ["Se", "4e", 0, 0, 0.1606]]}}, "notes_on_the_results": {"notes": ["Through its 9 Se, Ra shares faces with 5 Ra and 4 Hf, edges with 4 Ra, and corners with 8 Ra and 1 Hf. Through its 6 Se, Hf shares faces with 8 Ra, and corners with 2 Ra and 4 Hf (Hf–Se–Hf 180°).", "The relaxed crystal is itself among the listed phases, one built by analogy with a form of Ba₂HfS₄.", "No moments survive from a start with parallel spins.", "The band gap is indirect, from the zone-boundary point k = (0.5, 0.5, 0.5) to Γ. The least direct gap lies at Γ. Here k is in the reciprocal axes of the conventional cell.", "At its size, the gap in r²SCAN+rVV10 is typically 20 to 40% too narrow, by our tests, and can be under half the real one."]}, "run_times": {"relaxation_and_ground_state": ["The learned potential PET-MAD, first guess at the structure, which DFT may not use (7 atoms): 13 s on 4 vCPUs (AMD EPYC).", "r²SCAN+rVV10 single point, 4 runs (7 atoms): from 24 s (75 k-points) to 44 s (256 k-points) on 4 vCPUs (Intel Xeon), summing to 2.2 min.", "r²SCAN+rVV10 relaxation, 2 runs (7 atoms): 75 s (100 k-points, 4 steps) and 2.1 min (36 k-points, 5 steps) on 4 vCPUs (Intel Xeon).", "r²SCAN+rVV10 single point with band energies, 2 runs (7 atoms, 100 k-points): 26 s (bands at 18 k-points) and 66 s (bands at 61 k-points) on 4 vCPUs (Intel Xeon).", "r²SCAN+rVV10+SOC single point with band energies, 2 runs (7 atoms, 75 k-points): 39 s (bands at 9 k-points) and 62 s (with a search for the band edges over many further k-points) on 16 vCPUs.", "Together these used 56 vCPU-minutes."]}}